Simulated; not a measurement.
{"formula": "Tl3AsSe3", "space_group": "R3m", "property": "the elastic constants, and the bulk, shear and Young's moduli", "method": {"name": "small strains, starting from the crystal as relaxed in LAK", "program": "VASP 6.6.1", "run_in": "LAK", "as_run": ["VASP strained the relaxed crystal, in LAK."], "in_general": "The cell is strained slightly along each independent direction, its atoms are relaxed, and the elastic constants are read from the stresses, in the ground state's own method and magnetic order. The moduli are Hill's means for a dense polycrystal at 0 K. They say how a perfect crystal gives at first, and nothing of when it yields or breaks. Our DFT code, VASP or ABINIT gives the forces and stresses, and our own scripts fit the constants to them. Outside our DFT code they also relax the atoms, and they correct VASP's stress for its cutoff."}, "notes": ["VASP strained the relaxed crystal, in LAK."], "caution": "Some of these results are doubtful; see the notes after them.", "values": {"bulk_modulus_in_GPa": 17, "shear_modulus_in_GPa": 4, "Young's_modulus_in_GPa": 11}, "structure": {"cell": {"a": 10.46, "c": 7.371}, "sites": [["Tl", "9b", 0.134, 0.866, 0], ["As", "3a", 0, 0, 0.581], ["Se", "9b", 0.1207, 0.8793, 0.4421]], "relaxed_in": "LAK", "starting_structure": "a calculated one from the Materials Project"}, "notes_on_the_results": {"notes": ["Elastic constants in GPa (atoms relaxed under strains of about 1%, x along a and y in the plane of a and b): C₁₁ = 21.3, C₁₂ = 13.8, C₁₃ = 14.2, C₃₃ = 22.9, C₄₄ = 4.2, C₁₄ = 0.1.", "A polycrystal, by Hill's mean: bulk modulus 16.6 GPa, shear modulus 3.9 GPa, Young's modulus 11.0 GPa, Poisson's ratio 0.39.", "The constants are rough, as the different strains' results disagree by up to 1 GPa."], "on_the_method": {"caveats": ["The constants are rough, as the different strains' results disagree by up to 1 GPa."]}}, "run_times": {"this_calculation": ["The learned potential PET-OMat, finite-difference Hessian to precondition DFT's relaxation, 5 runs (7 atoms): 8 to 9 s each on 4 vCPUs (AMD EPYC), summing to 43 s.", "VASP, LAK relaxation in a fixed cell for the elastic constants, 5 runs (7 atoms, 100 k-points): from 88 s (2 steps) to 7.5 min (5 steps) on 16 vCPUs, summing to 22 min.", "Together these used 5.9 vCPU-hours."]}}